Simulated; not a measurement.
{"formula": "CuMgCl4", "space_group": "P2_1/c", "property": "band gap", "method": {"name": "HSE06, without phonons or spin–orbit coupling", "program": "dft", "known_error": "In our tests on 44 magnetic insulators of 3d metals, HSE06 missed the measured gap, mostly an edge of absorption, by 0.7 eV on average, and was usually too wide."}, "notes": ["Whether the gap is direct is judged in the zone of the magnetic cell, which is twice as large as the crystal's primitive cell and folds its bands.", "Excitations within a partly filled d shell can absorb light far below this gap.", "The remaining notes are on the crystal's structure and ground state.", "r²SCAN+rVV10 can choose the wrong magnetic order, or give one to a crystal that really has none."], "structure": {"cell": {"a": 6.059, "b": 3.639, "c": 12.902, "beta": 116.79}, "sites": [["Cu", "2a", 0, 0, 0], ["Mg", "2d", 0.5, 0, 0.5], ["Cl", "4e", 0.2055, 0.0021, 0.8844], ["Cl", "4e", 0.284, 0.579, 0.1208]], "relaxed_in": "r²SCAN+rVV10", "starting_structure": "a calculated one from the Alexandria database"}, "values": {"band_gap_eV": 2.85, "gap_type": "indirect", "least_direct_gap_eV": 2.89, "sizes_of_the_largest_moments_within_atomic_spheres_μB": {"Cu": 0.67}}, "ground_state": {"method": "r²SCAN+rVV10", "program": "dft", "energy_above_hull_meV_per_atom": 25, "band_gap_eV": 0.91, "magnetic_order": "antiferromagnetic"}, "run_times": {"this_property": ["HSE06 single point with band energies (24 atoms, 18 k-points, bands at 9 k-points, spin-polarised): 2.5 min on 16 vCPUs (Intel Xeon)."]}}